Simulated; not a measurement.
{"formula": "ZnSc2S4", "space_group": "Fd-3m", "property": "the band gap in LAK, TASK, mTASK or HLE17, semilocal stand-ins for a hybrid", "method": {"name": "a meta-GGA made for gaps, starting from the crystal as relaxed in r²SCAN", "program": "VASP 6.6.1", "settings": {"functional": "mTASK"}, "run_in": "mTASK", "in_general": "Each meta-GGA is self-consistent on the ground state's structure and magnetic order, without spin–orbit coupling. Against measured gaps, our mean signed errors for s–p semiconductors and for insulators over 4.5 eV were: TASK +0.1 and −0.5 eV, mTASK +0.4 and +0.5, LAK −0.2 and −2.4, HLE17 −0.3 and −1.7, and r²SCAN −0.6 and −2.5. All were low for oxides with empty d shells, and TASK averaged −0.7 in oxides and fluorides. VASP gives the levels, and our own scripts find the band edges. Any check in GPAW calls Libxc through a wrapper of our own for LAK and HLE17, and makes some of its PAW files afresh."}, "values": {"band_gap_in_mTASK_in_eV": 1.7, "excess_of_the_least_direct_gap_over_the_band_gap_in_mTASK_in_eV": 0}, "structure": {"origin_choice": 2, "cell": {"a": 10.491}, "sites": [["Zn", "8a", 0.125, 0.125, 0.125], ["Sc", "16d", 0.5, 0.5, 0.5], ["S", "32e", 0.2545, 0.2545, 0.2545]], "relaxed_in": "r²SCAN", "starting_structure": "a calculated one from the Materials Project"}, "notes_on_the_results": {"notes": ["Band gap in mTASK, by VASP, on the structure that r²SCAN gave: 1.70 eV, direct, at Γ.", "Band gap in r²SCAN itself, by our DFT code in the ground state: 0.93 eV, direct, at Γ."]}, "run_times": {"this_calculation": ["VASP, mTASK ground state and band-edge search (14 atoms, 4×4×4 k-mesh): 5.9 min on 16 vCPUs (AMD EPYC)."]}}